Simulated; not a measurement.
{"formula": "La6YIn", "space_group": "P4/mmm", "property": "Bader charges", "method": {"name": "r²SCAN, with Bader's analysis of the density", "program": "our DFT code", "known_error": "In our tests on over 100 crystals, our DFT code's and VASP's mean charges of an element differed by 0.01 e in the median, and by about 0.3 e at most, in perchlorates, where our DFT code's match a calculation with all the electrons."}, "notes": ["Sites are numbered by element in the order of the structure's list, and are given only where an element's atoms differ by 0.05 e or more.", "A Bader charge is not an oxidation state: in a salt it's usually smaller, and in an alloy it also counts how the atoms share the space.", "Our own script averages the atoms' charges, and gives any maximum of the density on a bond between two like atoms of a non-metal or metalloid to those atoms."], "caution": "Some of these results are doubtful; see the notes after them.", "values": {"mean_charges_e": null}, "structure": {"cell": {"a": 5.182, "c": 10.451}, "sites": [["La", "1a", 0, 0, 0], ["La", "1b", 0, 0, 0.5], ["La", "4i", 0, 0.5, 0.2585], ["Y", "1c", 0.5, 0.5, 0], ["In", "1d", 0.5, 0.5, 0.5]], "relaxed_in": "r²SCAN", "starting_structure": "a calculated one from the Alexandria database"}, "ground_state": {"method": "r²SCAN", "program": "our DFT code", "energy_above_hull_meV_per_atom": 27, "magnetic_order": "antiferromagnetic"}, "notes_on_the_results": {"notes": ["A run for this analysis departs from the ground state's: a moment differs by 0.38 μB. So one of the two isn't converged, or they are in different states. For that reason its figures, which follow, don't count as the crystal's values.", "Bader charges, in e, as each element's mean: La +0.26, Y +0.05 and In −1.64.", "Where an element's atoms differ, their charges by site are: La1 +0.01, La2 +0.44 and La3 +0.28.", "The atoms' regions have mean volumes, in Å³, of: La 34.2, Y 33.9 and In 41.7.", "The remaining notes are on the crystal's structure and ground state.", "Only some starts reach its moments, and DFT often gives such a metal moments that the real one lacks, so this one's may not be real."]}, "run_times": {"this_property": ["Our DFT code, r²SCAN single point with Bader charges, 2 runs (16 atoms, 200 k-points, spin-polarised): 51 to 63 s each on 16 vCPUs (AMD EPYC)."]}}